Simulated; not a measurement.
{"formula": "RbCdRuCl6", "space_group": "C2", "property": "magnetic ground state among collinear orders", "method": {"name": "r²SCAN+rVV10", "program": "dft", "known_error": "On insulators without a U in our tests, it told rightly whether a magnet has a net moment or is an antiferromagnet in 124 of 135, missed measured ordered moments by 0.4 μB on average, and gave an order to 9 of 22 that really have none. Its competing phases and elements may have used any of our builds. Put on one zero, their energies agreed within 0.13 meV per atom in nine of ten, but about one magnetic run in fifty ended in another state."}, "notes": ["The moments are spins alone, and a site's is that within a sphere whose radius is about 0.4 of its atom's shortest bond. That holds only a third to three quarters of a 4d or 5d ion's spin.", "Without a U, the gap in r²SCAN+rVV10 of a compound with moments on an open d shell can be several times too narrow."], "caution": "Some of these results are doubtful; see the notes after them.", "values": {"magnetic_order": "ferromagnetic", "kind_of_order_is_decided_in_this_method": false, "net_moment_μB_per_formula_unit": 1.0, "magnetisation_T": 0.045, "site_moments_μB": {"Ru": 0.73}, "list_of_orders_from_another_structure_or_filling": [{"order": "spins opposed in 2/3 of the Ru–Ru pairs at 6.50 Å and half at 7.15 Å", "energy_meV_per_magnetic_atom": -144}, {"order": "spins opposed in 2/3 of the Ru–Ru pairs at 6.50 Å and all at 7.15 Å", "energy_meV_per_magnetic_atom": -133}, {"order": "spins opposed in 2/3 of the Ru–Ru pairs at 6.50 Å and none at 7.15 Å", "energy_meV_per_magnetic_atom": -133}, {"order": "parallel spins", "energy_meV_per_magnetic_atom": 0}]}, "structure": {"cell": {"a": 15.562, "b": 11.151, "c": 6.57, "beta": 114.34}, "sites": [["Rb", "2a", 0, 0, 0], ["Rb", "2b", 0, 0.4689, 0.5], ["Cd", "4c", 0.2464, 0.815, 0.7226], ["Ru", "4c", 0.2479, 0.1514, 0.7681], ["Cl", "4c", 0.1464, 0.2832, 0.8486], ["Cl", "4c", 0.1483, 0.166, 0.3833], ["Cl", "4c", 0.1524, 0.6558, 0.843], ["Cl", "4c", 0.1528, 0.5059, 0.2863], ["Cl", "4c", 0.1533, 0.9915, 0.7958], ["Cl", "4c", 0.1584, 0.805, 0.2876]], "relaxed_in": "r²SCAN+rVV10", "starting_structure": "a calculated one from the Alexandria database"}, "ground_state": {"method": "r²SCAN+rVV10", "program": "dft", "energy_above_hull_meV_per_atom": 48}, "notes_on_the_results": {"notes": ["Opposed spins lay about as low or lower in the rougher runs, and that order may not have been relaxed in the structure by which parallel spins then gained, so the kind of order isn't decided.", "By their coarse meshes of k-points, the list's energies can be several meV off.", "The crystal's relaxation began in space group P312 with 9 atoms in the primitive cell, and didn't keep that symmetry.", "This is the lowest state found from eight collinear starts. The list's distances and energies, per Ru, are from rougher runs with fewer k-points, on the structure to which parallel spins first relaxed. With the two compared states relaxed and with the full k-points, the best other state lies 1.1 meV per Ru higher. The list leaves out further states, from +4.0 up. In the list, the state at 0 is a metal.", "Parallel spins gain 160 meV per Ru on leaving the crystal's symmetry, under which the electrons share a degenerate level's orbitals equally. That comes from filling some of those orbitals rather than others, together with the distortion, and mostly from the filling if the atoms hardly move.", "The list is from before parallel spins gained 160 meV per Ru, so its differences hold much of that gain, and aren't couplings of the spins.", "The ground state leaves out spin–orbit coupling, which is strong on Ru, and can change or remove the moments, and with them the order and any gap."]}}